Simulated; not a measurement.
{"material": "HfO2 with Al on 12.5% of the cation sites and compensating vacancies on 3.12% of the O sites, stress-free", "series": ["Fluorite oxides with 4 Al on cation sites and 2 anion vacancies, in a cell of 32 formula units, stress-free: the host changes", "HfO2 with 2n Al on cation sites and n anion vacancies, in a cell of 32 formula units, stress-free: the number n changes", "HfO2 with 4 X on cation sites and 2 anion vacancies, in a cell of 32 formula units, stress-free: the element X changes", "HfO2 with 4 Al on cation sites and 2 anion vacancies, in a cell of 32 formula units, stress-free: the dopants' arrangement changes"], "method": "Plane-wave PAW DFT in our DFT code, with static nuclei, in a neutral periodic cell of 32 formula units, Hf28Al4O62. Structures were searched with the learned potential PET-MAD, which also proposed the steps, and relaxed on r²SCAN+rVV10's forces at the k-point (¼, ¼, ¼). Values in r²SCAN, PBEsol and LDA are each relaxed again in that functional, on its own lattice, and HSE06's are single points on the r²SCAN+rVV10 structures. Energies, gaps and charges are taken on four k-points that include Γ, after a search for lower electronic states, which also tries spin in the main method, and in the others if the gap is narrow. A gap is between the last filled and the first empty level there, a defect's included. The smooth cutoff is centred at 570 eV, or 510 eV in HSE06. The cell's edges are free and its angles held. The polar phase's long axis is a, its polar and spacer layers alternate along b, and its polar axis is c. Space groups are those of the pure oxides. The starting state was tested for a plateau by relaxing its atoms further, towards 0.001 eV/Å, and then its cell if they moved, and any fall of over 0.5 meV per formula unit was kept. The reversed states and any minimum on a route weren't tested so. The cations are in one fixed quasi-random arrangement. Coordinations are Hoppe's effective ones, with their weighted bond lengths. The dopants' and vacancies' sites aren't searched again in the reversed state, so it can differ in energy. Uniform reversal is a climbing elastic band on which the rows of anions along c are held in step, as is the ions' net shift along a and b. The atoms are otherwise free. A barrier is its top over the starting state. That top wasn't tested for a second unstable direction, so a lower way may lie beside it. The polarisation is half the charge that a reversal moves along c, by Berry phases. Those phases, and the images' and the reversed state's energies, are at (¼, ¼, ¼). The steepest slope is the field along c at which the band's own path would run downhill throughout. Nothing is relaxed in a field, so it only estimates the intrinsic coercive field. Real films switch by nuclei and moving walls, at lower fields. The free path holds no atoms, and its barrier depends on the cell's size. It was searched with PET-MAD, on which its way between the saddles rests. The other methods have only the saddle that is highest in the main one.", "known_errors": ["The checks against measurements give mean differences, for r²SCAN+rVV10 unless another method is named. Our marks were set beforehand. A value's is in brackets, and changes between compositions or stresses have to be within 50% of their size, with 80% going the right way.", "The polarisation by the tetragonal route, against spontaneous ones inferred from Y-doped HfO2 films: 12% off on 3 values (mark 20%). This met our marks.", "That polarisation, against √3 times the remanent one of (111) HfO2 films with Ce, Y or Zr: 2.1 times as large on 5 values (mark 20%); the changes are 46% off; 2 of 2 go the right way. This missed our marks. A remanent value counts only the part of a film that is polar and switches.", "The steepest slope of a uniform reversal's energy against its polarisation, on the route where it's least, against the coercive fields along c of (111) HfO2 films with Ce, Y or Zr: 7.7 times as large on 5 values (mark 50%). This missed our marks. Films switch by nuclei and moving walls.", "Barriers have no measured values. Other dopants weren't checked, nor the effects of vacancies or strain.", "VASP's r²SCAN+rVV10 differs by 4% on 22 barriers (of 74 meV per formula unit on average).", "In undoped crystals, on 24 barriers (of 106 meV per formula unit on average), the differences from the RPA are 5% for r²SCAN+rVV10, 7% for r²SCAN, 5% for PBEsol, 9% for LDA and 12% for HSE06.", "The free path is searched twice, the second time harder, and the lower sound one is kept. ", "Our DFT code warns that the Berry phases' mesh is coarse, but 2×2×4 k-points changed 15 polarisations by 0.3% at most.", "Another quasi-random arrangement of the dopants changed 48 uniform barriers by 11% on average, and 37 meV per formula unit at most."], "doubts": ["Some of these results are doubtful; see the notes after them."], "starting_state": {"r²SCAN+rVV10": {"a_b_c_A": [5.248, 4.973, 5.027], "volume_per_cation_site_A3": 32.8, "by_element": {"Al": {"coordination": 5.0, "bond_A": 1.887, "bader_charge_e": 2.59}, "Hf": {"coordination": 6.3, "bond_A": 2.113, "bader_charge_e": 2.72}, "O": {"coordination": 3.1, "bond_A": 2.078, "bader_charge_e": -1.4}}, "mean_anion_shifts_from_fluorite_A": {"tetragonal_along_a": 0.378, "polar_along_c": 0.199, "antipolar_along_c": 0.279}}, "gap_eV": {"r²SCAN+rVV10": 4.35, "HSE06": 5.51}}, "uniform_reversal": {"by the tetragonal structure": {"motion": "The threefold oxygens go back through their fluorite sites, and the same layers end polar.", "no_band_to_a_reversed_state": "In r²SCAN+rVV10 the reversed state relaxed to a structure nearer to the tetragonal phase. It ended 0.37 Å rms from the pure tetragonal phase, with 2 atoms over 0.7 Å from its sites, and 17% of the way to the antipolar phase.", "r²SCAN+rVV10": {"tetragonal_minimum": "a distorted one, in which only 43% of the Hf and Zr that could have eight bonds keep them", "anions'_mean_travel_against_the_cations_A": 0.259, "effective_charge_of_an_anion_over_that_travel_e": -1.94, "images": {"charge_switched_uC_per_cm2": [0.0, 7.8, 17.0, 24.9, 33.9, 41.9, 47.5], "energy_meV_per_formula_unit": [0.0, 8.7, 16.1, 10.1, -3.9, -23.1, -32.5], "largest_force_left_eV_per_A": 0.04}}, "top": {"r²SCAN+rVV10": {"a_b_c_A": [5.211, 4.996, 5.033], "volume_per_cation_site_A3": 32.75, "by_element": {"Al": {"coordination": 4.8, "bond_A": 1.87, "bader_charge_e": 2.59}, "Hf": {"coordination": 6.2, "bond_A": 2.111, "bader_charge_e": 2.73}, "O": {"coordination": 3.0, "bond_A": 2.073, "bader_charge_e": -1.4}}, "mean_anion_shifts_from_fluorite_A": {"tetragonal_along_a": 0.327, "polar_along_c": 0.102, "antipolar_along_c": 0.175}}, "gap_eV": {"r²SCAN+rVV10": 4.51, "HSE06": 5.65}}}, "with the layers changing roles": {"motion": "The spacer layers turn polar as the polar ones turn into spacers. Halfway is the Pbcn structure, or the tetragonal one where the antipolar shift vanishes.", "no_band_to_a_reversed_state": "In r²SCAN+rVV10 the reversed state distorted past our own limits for counting it as that phase, or changed its variant. It ended 0.35 Å rms from the pure polar phase, with 2 atoms over 0.7 Å from its sites, and 46% of the way to the tetragonal phase."}, "across the cation planes": {"motion": "The threefold oxygens go on through a plane of cations, by the Pbcm structure. That moves charge the opposite way to the other two routes.", "barrier_meV_per_formula_unit": {"r²SCAN+rVV10": 178.2, "r²SCAN": 197.0, "PBEsol": 173.5, "LDA": 161.5, "HSE06": 215.0}, "polarisation_uC_per_cm2": {"r²SCAN+rVV10": 83.2, "r²SCAN": 85.8, "PBEsol": 82.6, "LDA": 81.7}, "steepest_slope_as_a_field_there_and_back_MV_per_cm": {"r²SCAN+rVV10": [19.9, 17.6], "r²SCAN": [21.2, 18.2], "PBEsol": [18.8, 17.2], "LDA": [18.7, 17.6]}, "reversed_state's_energy_meV_per_formula_unit": {"r²SCAN+rVV10": 16.1, "r²SCAN": 21.0, "PBEsol": 15.9, "LDA": 13.2}, "r²SCAN+rVV10": {"anions'_mean_travel_against_the_cations_A": 0.865, "effective_charge_of_an_anion_over_that_travel_e": -2.03, "images": {"charge_switched_uC_per_cm2": [0.0, 7.9, 19.2, 34.9, 57.8, 85.6, 106.2, 125.4, 143.2, 157.4, 166.5], "energy_meV_per_formula_unit": [0.0, 8.5, 48.1, 97.9, 150.5, 178.1, 164.4, 131.3, 80.5, 32.4, 16.1], "largest_force_left_eV_per_A": 0.05}}, "top": {"r²SCAN+rVV10": {"a_b_c_A": [5.215, 4.958, 4.876], "volume_per_cation_site_A3": 31.52, "by_element": {"Al": {"coordination": 5.0, "bond_A": 1.912, "bader_charge_e": 2.59}, "Hf": {"coordination": 6.3, "bond_A": 2.118, "bader_charge_e": 2.71}, "O": {"coordination": 3.1, "bond_A": 2.077, "bader_charge_e": -1.39}}, "mean_anion_shifts_from_fluorite_A": {"tetragonal_along_a": 0.378, "polar_along_c": 0.624, "antipolar_along_c": 0.635}}, "gap_eV": {"r²SCAN+rVV10": 3.79, "HSE06": 4.93}}}}, "lowest_free_path_found": {"search": "PET-MAD relaxed 2 paths, towards 1 reversed state. The one that was kept, by its r²SCAN+rVV10 top, began as the route across the cation planes, taken by single rows of oxygen. It has 8 high summits in PET-MAD, of which r²SCAN+rVV10 refined 1.", "barrier_meV_per_formula_unit": {"r²SCAN+rVV10": 72.5, "r²SCAN": 80.1, "PBEsol": 69.2, "HSE06": 87.0}, "r²SCAN+rVV10": {"barrier_eV_per_cell": 2.32, "barrier_over_the_lowest_uniform_one": 0.41, "rows_of_oxygen_at_the_top": {"under a fifth of the way": 0, "on their way": 2, "over four fifths of the way": 6}}, "top": {"r²SCAN+rVV10": {"a_b_c_A": [5.202, 4.956, 5.013], "volume_per_cation_site_A3": 32.32, "by_element": {"Al": {"coordination": 5.2, "bond_A": 1.916, "bader_charge_e": 2.59}, "Hf": {"coordination": 6.4, "bond_A": 2.113, "bader_charge_e": 2.71}, "O": {"coordination": 3.2, "bond_A": 2.082, "bader_charge_e": -1.39}}, "mean_anion_shifts_from_fluorite_A": {"tetragonal_along_a": 0.277, "polar_along_c": 0.904, "antipolar_along_c": 0.866}}, "gap_eV": {"r²SCAN+rVV10": 3.89, "HSE06": 4.98}}}, "changes": {"from": "HfO2, stress-free", "the barrier to uniform reversal across the cation planes, in meV per formula unit": {"r²SCAN+rVV10": 10.5, "r²SCAN": 15.0, "PBEsol": 3.0, "LDA": -4.7, "HSE06": 14.9, "methods_agree_on_the_sign": "no"}, "the barrier on the lowest free path found, in meV per formula unit": {"methods_agree_on_the_sign": "yes among these, but there is no value in LDA"}, "the polarisation that reverses across the cation planes, in μC/cm²": {"r²SCAN+rVV10": 15.0, "r²SCAN": 16.5, "PBEsol": 14.9, "LDA": 14.3, "methods_agree_on_the_sign": "yes"}}, "r²SCAN+rVV10_structure_at_the_top_across_the_cation_planes": {"cell_A": [[10.43, 0.0, 0.0], [0.0, 9.915, 0.0], [0.0, 0.0, 9.753]], "fractional_positions": {"Al": "0.0223 0.9807 0.0342; 0.2346 0.5142 0.2169; 0.5260 0.5120 0.4471; 0.4968 0.7391 0.7274", "Hf": "0.0151 0.0150 0.4719; 0.9915 0.2430 0.2064; 0.9633 0.2467 0.7079; 0.0114 0.5156 0.9662; 0.0191 0.5116 0.4705; 0.9861 0.7347 0.2229; 0.9828 0.7420 0.7110; 0.2391 0.0166 0.2228; 0.2471 0.9842 0.7062; 0.2747 0.2527 0.9737; 0.2710 0.2447 0.4880; 0.2206 0.4999 0.7260; 0.2621 0.7303 0.9741; 0.2690 0.7494 0.4593; 0.5140 0.0026 0.9702; 0.5171 0.0136 0.4578; 0.4823 0.2465 0.2083; 0.4865 0.2434 0.7233; 0.5181 0.5131 0.9661; 0.4793 0.7410 0.2247; 0.7372 0.0112 0.2248; 0.7303 0.0102 0.7280; 0.7681 0.2363 0.9783; 0.7608 0.2457 0.4703; 0.7324 0.5080 0.2210; 0.7220 0.5218 0.7205; 0.7658 0.7411 0.9784; 0.7624 0.7421 0.4648", "O": "0.1225 0.1418 0.0659; 0.1299 0.1577 0.3419; 0.1260 0.1531 0.6142; 0.0715 0.4232 0.2290; 0.1971 0.4273 0.5099; 0.0369 0.4344 0.7259; 0.1924 0.4303 0.9331; 0.1283 0.6372 0.0999; 0.1332 0.6416 0.3446; 0.1306 0.6527 0.5957; 0.1196 0.6584 0.8447; 0.0558 0.9304 0.2222; 0.2013 0.9384 0.4754; 0.0620 0.9238 0.7051; 0.1823 0.9148 0.9748; 0.3756 0.0987 0.0976; 0.3751 0.1201 0.3470; 0.3807 0.0974 0.5963; 0.3574 0.0917 0.8496; 0.3017 0.3407 0.1881; 0.4454 0.3499 0.4988; 0.2997 0.3129 0.7347; 0.4538 0.3176 0.9734; 0.3665 0.5933 0.0984; 0.3794 0.5887 0.3631; 0.3790 0.6089 0.8211; 0.2954 0.8246 0.2445; 0.4503 0.8265 0.4462; 0.3293 0.8057 0.6796; 0.4359 0.8228 0.0056; 0.6265 0.1463 0.0964; 0.6229 0.1599 0.3434; 0.6236 0.1437 0.5968; 0.6209 0.1513 0.8489; 0.5534 0.4291 0.2023; 0.6850 0.4291 0.4440; 0.5521 0.4259 0.7561; 0.7024 0.4294 0.9678; 0.6239 0.6516 0.0941; 0.6238 0.6489 0.3433; 0.5868 0.6362 0.5920; 0.6219 0.6639 0.8426; 0.5533 0.9308 0.2222; 0.6971 0.9306 0.4574; 0.5505 0.9125 0.7451; 0.6982 0.9277 0.9683; 0.8817 0.0866 0.0918; 0.8787 0.1088 0.3438; 0.8702 0.0945 0.5923; 0.8717 0.1162 0.8395; 0.8092 0.3210 0.2106; 0.9465 0.3239 0.4856; 0.7888 0.3316 0.6936; 0.9509 0.3245 0.9784; 0.8766 0.5967 0.1001; 0.8773 0.5980 0.3466; 0.8683 0.6003 0.5923; 0.8702 0.6098 0.8459; 0.8026 0.8203 0.2307; 0.9503 0.8233 0.4631; 0.8018 0.8247 0.7014; 0.9448 0.8261 0.9973"}}, "notes_on_the_results": {"doubts": ["Of two searches for the stress-free polar phase, before any neutral vacancy was added, the less distorted cell was kept, which lay 17% of the way to another phase or variant. The other, at 26%, was 27 meV per formula unit lower in r²SCAN+rVV10.", "In LDA no saddle was found near the free path's top, so it has no value there."]}, "run_times": ["tighter r²SCAN+rVV10 relaxations of the phases in our DFT code, 14 runs (94 atoms): 77 to 259 s each on 8 vCPUs (AMD EPYC, Intel Xeon).", "one route's r²SCAN+rVV10 relaxations and elastic bands in our DFT code, with starts and steps from PET-MAD, 3 runs (94 atoms): 296 to 1,406 s each on 4 vCPUs (AMD EPYC).", "a search for paths with PET-MAD, and its r²SCAN+rVV10 saddles in our DFT code (94 atoms): 623 s on 8 vCPUs (AMD EPYC).", "a search for paths with PET-MAD, and its r²SCAN+rVV10 saddles in our DFT code (94 atoms): 742 s on 16 vCPUs (Intel Xeon).", "r²SCAN+rVV10 single points in our DFT code, with a search for lower electronic states and Bader charges (94 atoms): 883 s on 16 vCPUs (AMD EPYC).", "the phases, bands and saddle relaxed again in r²SCAN, in our DFT code, with steps from PET-MAD (94 atoms): 812 s on 8 vCPUs (AMD EPYC).", "tighter r²SCAN relaxations of the phases in our DFT code (94 atoms): 273 s on 8 vCPUs (AMD EPYC).", "r²SCAN single points in our DFT code, with a search for lower electronic states (94 atoms): 593 s on 16 vCPUs (Intel Xeon).", "the phases, bands and saddle relaxed again in PBEsol, in our DFT code, with steps from PET-MAD (94 atoms): 524 s on 8 vCPUs (AMD EPYC).", "tighter PBEsol relaxations of the phases in our DFT code (94 atoms): 197 s on 8 vCPUs (AMD EPYC).", "PBEsol single points in our DFT code, with a search for lower electronic states (94 atoms): 82 s on 16 vCPUs (AMD EPYC).", "the phases, bands and saddle relaxed again in LDA, in our DFT code, with steps from PET-MAD (94 atoms): 598 s on 8 vCPUs (AMD EPYC).", "tighter LDA relaxations of the phases in our DFT code (94 atoms): 141 s on 8 vCPUs (AMD EPYC).", "LDA single points in our DFT code, with a search for lower electronic states (94 atoms): 73 s on 16 vCPUs (AMD EPYC).", "HSE06 single points in our DFT code, with a search for lower electronic states (94 atoms): 62 s on one H200.", "r²SCAN+rVV10 single points in our DFT code, with a search for lower electronic states and Berry phases (94 atoms): 928 s on 8 vCPUs (AMD EPYC).", "r²SCAN single points in our DFT code, with a search for lower electronic states and Berry phases (94 atoms): 306 s on 16 vCPUs (AMD EPYC).", "PBEsol single points in our DFT code, with a search for lower electronic states and Berry phases (94 atoms): 95 s on 16 vCPUs (AMD EPYC).", "LDA single points in our DFT code, with a search for lower electronic states and Berry phases (94 atoms): 86 s on 16 vCPUs (AMD EPYC).", "r²SCAN+rVV10 single points in our DFT code, with a search for lower electronic states, 2 runs (94 atoms): 154 to 215 s each on 8 vCPUs (AMD EPYC)."]}